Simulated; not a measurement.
{"formula": "Sc6MnZn5", "space_group": "Immm", "property": "magnetic moments under pressure", "method": {"name": "r²SCAN, from cells of slightly less and more volume with the shape and atoms relaxed, at 0 K", "program": "dft", "known_error": "In our tests of r²SCAN on three strongly magnetic metals, the net moment's fall with pressure was within 12% of the measured one in two of them, but three times too small in YFe₂, and in 29 crystals whose d ln m/d ln V was 1 or more, another meta-GGA found no magnetic order in half, and typically differed by a factor of two in the rest."}, "notes": ["The remaining notes are on the crystal's structure and ground state.", "r²SCAN can give a metal moments that are too large, or that the real one lacks, and can choose the wrong order."], "values": {"log_moment_slope_with_log_volume": 0.35, "hydrostatic_bulk_modulus_GPa": 77.3}, "structure": {"cell": {"a": 4.71, "b": 6.712, "c": 14.194}, "sites": [["Sc", "4g", 0, 0.2556, 0], ["Sc", "8l", 0, 0.2475, 0.331], ["Mn", "2b", 0, 0.5, 0.5], ["Zn", "2c", 0.5, 0.5, 0], ["Zn", "4i", 0, 0, 0.1595], ["Zn", "4j", 0.5, 0, 0.3342]], "relaxed_in": "r²SCAN", "starting_structure": "a calculated one from the Alexandria database"}, "ground_state": {"method": "r²SCAN", "program": "dft", "energy_above_hull_meV_per_atom": 28, "magnetic_order": "ferromagnetic"}, "notes_on_the_results": {"notes": ["With 2% less and more volume (steps of 0.02 in ln V), and the shape and atoms relaxed, in the same magnetic order, the pressure changes by +1.61 and −1.49 GPa, which is a bulk modulus of 77.3 GPa. Each 1% of volume changes a by 0.34%, b by 0.32% and c by 0.34%.", "The integral of the spin density's size, which is 0.48 μB per atom, changes by −0.74% when squeezed and by +0.67% when stretched, so d ln m/d ln V is 0.35. The net moment changes by −0.085 and +0.077 μB per formula unit."]}, "run_times": {"this_property": ["r²SCAN relaxation in a fixed cell, 6 runs (12 atoms, 432 k-points, spin-polarised): from 25 s (1 step) to 85 s (3 steps) on 16 vCPUs (Intel Xeon), summing to 5.0 min."]}}